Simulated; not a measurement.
{"formula": "Mg14CuBi", "space_group": "P-6m2", "property": "Bader charges", "method": {"name": "r²SCAN, with Bader's analysis of the density", "program": "our DFT code", "known_error": "In our tests on over 100 crystals, our DFT code's and VASP's mean charges of an element differed by 0.01 e in the median, and by about 0.3 e at most, in perchlorates, where our DFT code's match a calculation with all the electrons."}, "notes": ["A Bader charge is not an oxidation state: in a salt it's usually smaller, and in an alloy it also counts how the atoms share the space.", "Our own script averages the atoms' charges, and gives any maximum of the density on a bond between two like atoms of a non-metal or metalloid to those atoms.", "Electrons between the atoms, as in an electride, count as an atom's unless the density has a maximum there.", "The values leave out spin–orbit coupling."], "caution": "Some of these results are doubtful; see the notes after them.", "values": {"mean_charges_e": {"Mg": null, "Cu": -2.83, "Bi": -2.57}, "mean_basin_volumes_Å3": {"Mg": 13.0, "Cu": 43.8, "Bi": 51.5}, "electrons_outside_the_atoms_per_formula_unit": null}, "structure": {"cell": {"a": 6.302, "c": 10.214}, "sites": [["Mg", "2g", 0, 0, 0.2518], ["Mg", "3j", 0.8359, 0.1641, 0], ["Mg", "3k", 0.8326, 0.1674, 0.5], ["Mg", "6n", 0.4985, 0.5015, 0.2359], ["Cu", "1c", "1/3", "2/3", 0], ["Bi", "1d", "1/3", "2/3", 0.5]], "relaxed_in": "r²SCAN", "starting_structure": "a calculated one from the Alexandria database"}, "ground_state": {"method": "r²SCAN", "program": "our DFT code", "energy_above_hull_meV_per_atom": 79, "magnetic_order": "none"}, "notes_on_the_results": {"notes": ["The density has maxima away from the nuclei, whose 7.54 electrons per formula unit belong to no atom.", "Some are so faint that a small change of the density could remove them. Mg has +0.92 e with them and about +0.52 without, so its charge is not settled.", "The basins leave out 21% of the cell, where the density is under 0.001 electrons per bohr³ or belongs to no atom.", "The remaining notes are on the crystal's structure and ground state.", "Learned potentials relaxed some other structures of this formula and put them higher, and DFT didn't calculate them, so one may still be lower."]}, "run_times": {"this_property": ["Our DFT code, r²SCAN single point with Bader charges (16 atoms, 847 k-points): 42 s on 16 vCPUs (Intel Xeon)."]}}